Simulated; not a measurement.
{"material": "amorphous Si₇₆Al₂₄ oxynitride with 57% N", "family": "silicate glasses and oxynitrides", "design": {"base": "Si", "second": "Al", "second_percent": 24, "third": null, "third_percent": 0, "fourth": null, "fourth_percent": 0, "nitrogen": 57}, "nominal_atomic_percent": {"Al": 9.74, "N": 33.86, "O": 25.54, "Si": 30.86}, "method": "One cell of this glass, which learned potentials quenched from the melt and DFT then relaxed. One cell's values scatter about the glass's. Springs kept the hot anions from pairing. So fast a quench leaves more disorder than a real glass has, and the composition may really crystallise or unmix. VASP then calculated the cells in r²SCAN+rVV10 at one k-point, without spin. A learned potential proposes how the ions follow a strain or a field, and directions in which it slides are pinned. That can leave one cell's modulus a fifth too high. The moduli are Voigt's averages, an upper bound. Neighbours are counted within 1.32 times the cation's usual distance to its three nearest anions, and their means are over the cations. The mean bond length averages each kind of bond's median. The formation energy is from the elements' crystals and molecules, with no correction. The electrons' responses are plain r²SCAN's. The spectrum is of independent electrons on a finer mesh, with the empty bands raised by HSE06's shift. Tauc's line is fitted where α is 30,000 to 200,000 per cm, and no gap is given where it ends well below the cells' lowest transitions. The index is at 633 nm, from ε∞ in a finite field, with that spectrum's dispersion.", "check_against_measurements": {"summary": "Against measurements on dense films and bulk glasses of oxides and oxynitrides, this method's mean error, and its root-mean-square error in a change, were: density 1% low and 5% (45 cases); Young's modulus 18% low and 21% (29 cases); index 1% high and 3% (34 cases); dielectric constant κ 3% low and 37% (76 cases); Tauc gap 13% low and 23% (31 cases, and 1 with no value). Over amorphous materials of all sorts, they were 1% high and 2% for 50 bond lengths, and 1% high and 13% for 53 coordination numbers. No formation energy or thermal conductivity was compared.", "properties": {"density": {"bar": "met", "least_change_taken_as_resolved": "12%"}, "Young's modulus": {"bar": "missed, with an error in a change of 21% (23% among films), against a bar of 11% and 64% for predicting no change", "least_change_taken_as_resolved": "26%"}, "refractive index": {"bar": "missed, with an error in a change of 4.1% among films, against a bar of 3.5% and 19% for predicting no change", "least_change_taken_as_resolved": "7%"}, "dielectric constant κ": {"bar": "missed, with an error in a change of 37% (45% among films), against a bar of 15% and 90% for predicting no change", "least_change_taken_as_resolved": "45%"}, "Tauc gap": {"bar": "missed, with an error in a change of 23%, against a bar of 9% and 39% for predicting no change", "least_change_taken_as_resolved": "26%"}, "mean bond length": {"bar": "missed, with an error in a change of 2.7% among films, against a bar of 2% and 22% for predicting no change", "least_change_taken_as_resolved": "4%"}, "mean coordination number": {"bar": "missed, with an error in a change of 13% (15% among films), against a bar of 10% and 69% for predicting no change", "least_change_taken_as_resolved": "17%"}}}, "atoms_in_the_cell": {"Al": 10, "N": 34, "O": 26, "Si": 31}, "density_g_per_cm3": 2.999, "youngs_modulus_gpa": 205.618, "mean_coordination": 4.049, "mean_bond_length_angstrom": 1.737, "formation_energy_ev_per_atom": -1.885, "bulk_modulus_gpa": 148.816, "shear_modulus_gpa": 80.97, "failures": [], "structure_from_the_learned_potential": {"cubic_cell_side_angstrom": 10.401, "positions_angstrom": {"Al": [[7.348, 7.748, 0.062], [6.278, 10.347, 9.167], [3.158, 10.268, 0.573], [1.306, 5.824, 9.678], [8.683, 2.607, 1.722], [8.956, 4.323, 9.716], [9.371, 6.629, 1.415], [3.614, 8.906, 8.291], [3.809, 3.82, 9.051], [9.893, 9.812, 0.717]], "N": [[1.872, 2.562, 1.986], [2.783, 10.361, 9.093], [7.352, 7.713, 5.019], [2.399, 5.547, 6.295], [9.978, 5.175, 5.474], [1.058, 3.044, 6.395], [6.071, 8.005, 2.636], [0.42, 1.174, 4.077], [7.248, 10.205, 5.89], [9.939, 6.546, 3.131], [3.837, 4.39, 2.969], [4.658, 1.045, 5.703], [9.351, 9.207, 4.267], [1.304, 1.917, 8.737], [4.768, 3.941, 5.704], [2.649, 5.872, 0.595], [2.082, 0.609, 6.321], [6.868, 2.217, 1.624], [3.681, 8.709, 1.544], [4.972, 6.515, 5.887], [10.237, 10.038, 9.322], [2.812, 0.082, 3.471], [5.005, 9.04, 5.124], [3.893, 2.445, 7.828], [5.034, 6.107, 1.211], [9.742, 4.263, 8.079], [6.169, 10.307, 3.07], [6.346, 5.404, 3.802], [8.08, 1.436, 4.12], [1.333, 0.159, 1.015], [4.387, 3.419, 0.357], [7.369, 5.473, 6.769], [4.795, 5.148, 8.207], [9.518, 0.934, 6.678]], "O": [[5.18, 9.711, 7.817], [7.835, 10.122, 8.63], [3.145, 7.625, 4.053], [2.845, 2.469, 4.513], [9.005, 8.274, 0.741], [5.926, 1.558, 9.537], [0.811, 7.628, 5.464], [3.009, 8.116, 6.747], [6.254, 9.219, 0.26], [6.814, 7.087, 8.972], [5.699, 2.605, 3.867], [7.278, 4.591, 9.382], [9.264, 0.556, 1.973], [1.128, 8.532, 2.855], [9.215, 3.924, 2.824], [1.94, 4.347, 8.851], [8.479, 3.163, 5.847], [1.206, 7.007, 8.297], [3.941, 7.809, 9.531], [6.603, 2.045, 6.878], [1.278, 4.427, 3.942], [10.056, 5.71, 0.063], [4.654, 0.644, 1.1], [7.603, 6.336, 1.304], [9.24, 8.688, 7.032], [9.359, 2.929, 0.208]], "Si": [[2.666, 1.303, 7.845], [7.969, 1.592, 5.934], [9.959, 4.976, 3.752], [5.598, 10.16, 6.225], [6.662, 1.526, 3.169], [3.152, 0.922, 4.953], [6.274, 6.365, 2.342], [4.032, 7.769, 5.396], [6.512, 5.583, 8.37], [6.622, 6.229, 5.397], [5.178, 4.114, 4.04], [9.265, 10.091, 7.926], [0.78, 3.384, 8.072], [8.359, 8.898, 5.683], [2.476, 3.407, 3.235], [3.807, 7.145, 0.584], [2.726, 8.834, 3.04], [9.348, 0.425, 3.647], [0.092, 7.925, 3.997], [3.923, 4.781, 1.282], [5.047, 2.472, 6.556], [6.363, 8.866, 4.062], [4.151, 5.227, 6.626], [0.584, 1.427, 5.845], [1.528, 1.088, 2.631], [8.834, 4.519, 6.62], [1.176, 4.526, 5.635], [5.462, 9.452, 1.76], [1.158, 0.552, 9.671], [5.523, 2.136, 0.568], [1.64, 7.05, 6.756]]}}, "structure_relaxed_by_dft": {"cubic_cell_side_angstrom": 10.402, "positions_angstrom": {"Al": [[7.364, 7.766, 0.053], [6.28, 10.354, 9.173], [3.161, 10.263, 0.567], [1.303, 5.816, 9.678], [8.7, 2.591, 1.707], [8.959, 4.328, 9.718], [9.372, 6.63, 1.412], [3.622, 8.901, 8.291], [3.808, 3.82, 9.053], [9.894, 9.82, 0.719]], "N": [[1.865, 2.567, 1.982], [2.784, 10.359, 9.09], [7.339, 7.719, 5.025], [2.396, 5.55, 6.296], [9.971, 5.16, 5.466], [1.056, 3.04, 6.394], [6.067, 8.015, 2.638], [0.423, 1.165, 4.076], [7.253, 10.209, 5.883], [9.942, 6.544, 3.131], [3.829, 4.397, 2.976], [4.664, 1.052, 5.702], [9.355, 9.207, 4.272], [1.3, 1.909, 8.728], [4.771, 3.944, 5.706], [2.644, 5.874, 0.592], [2.09, 0.609, 6.315], [6.878, 2.211, 1.62], [3.684, 8.708, 1.546], [4.969, 6.52, 5.892], [10.245, 10.027, 9.323], [2.814, 0.079, 3.473], [4.998, 9.053, 5.137], [3.893, 2.449, 7.83], [5.027, 6.108, 1.222], [9.747, 4.271, 8.077], [6.161, 10.318, 3.07], [6.341, 5.411, 3.804], [8.081, 1.438, 4.122], [1.341, 0.155, 1.012], [4.384, 3.423, 0.36], [7.362, 5.47, 6.775], [4.799, 5.146, 8.214], [9.524, 0.924, 6.681]], "O": [[5.184, 9.717, 7.827], [7.836, 10.11, 8.642], [3.147, 7.628, 4.055], [2.845, 2.467, 4.511], [9.008, 8.284, 0.746], [5.934, 1.566, 9.538], [0.802, 7.63, 5.469], [3.006, 8.115, 6.752], [6.253, 9.219, 0.258], [6.814, 7.09, 8.976], [5.693, 2.613, 3.853], [7.278, 4.584, 9.387], [9.269, 0.574, 1.969], [1.129, 8.535, 2.851], [9.222, 3.919, 2.809], [1.945, 4.337, 8.86], [8.473, 3.159, 5.862], [1.21, 7.009, 8.306], [3.941, 7.807, 9.534], [6.602, 2.032, 6.886], [1.275, 4.425, 3.938], [10.056, 5.706, 0.062], [4.652, 0.647, 1.095], [7.603, 6.352, 1.304], [9.236, 8.676, 7.038], [9.371, 2.92, 0.188]], "Si": [[2.67, 1.301, 7.838], [7.973, 1.584, 5.937], [9.957, 4.972, 3.746], [5.603, 10.171, 6.235], [6.663, 1.533, 3.169], [3.164, 0.921, 4.952], [6.273, 6.375, 2.345], [4.033, 7.776, 5.401], [6.51, 5.582, 8.376], [6.616, 6.231, 5.4], [5.173, 4.121, 4.04], [9.267, 10.084, 7.931], [0.779, 3.378, 8.074], [8.356, 8.895, 5.686], [2.477, 3.407, 3.235], [3.805, 7.142, 0.588], [2.729, 8.834, 3.04], [9.348, 0.426, 3.651], [0.092, 7.926, 3.994], [3.915, 4.786, 1.287], [5.051, 2.476, 6.561], [6.351, 8.881, 4.065], [4.156, 5.23, 6.632], [0.589, 1.418, 5.842], [1.535, 1.088, 2.626], [8.829, 4.521, 6.626], [1.172, 4.523, 5.634], [5.465, 9.455, 1.76], [1.162, 0.549, 9.666], [5.527, 2.144, 0.57], [1.635, 7.049, 6.757]]}}, "run_times": ["melt and quench on the learned potential PET-MAD-S 1.6, 6 runs (96 to 101 atoms): 6,326 to 7,025 s each on 4 vCPUs (AMD EPYC).", "r²SCAN+rVV10 relaxation in VASP, 6 runs (96 to 101 atoms): 193 to 371 s each on 16 vCPUs (AMD EPYC).", "r²SCAN response to a field in VASP, 4 runs (96 to 101 atoms): 623 to 880 s each on 16 vCPUs (AMD EPYC).", "r²SCAN+rVV10 force constants in VASP, 4 runs (96 to 101 atoms): 361 to 723 s each on 16 vCPUs (AMD EPYC).", "r²SCAN+rVV10 elastic constants in VASP, 6 runs (96 to 101 atoms): 442 to 727 s each on 16 vCPUs (AMD EPYC, Intel Xeon).", "HSE06 levels in VASP, 4 runs (96 to 101 atoms): 84 to 139 s each on 16 vCPUs (AMD EPYC, Intel Xeon).", "r²SCAN optical spectrum in VASP, 4 runs (96 to 101 atoms): 421 to 645 s each on 16 vCPUs (AMD EPYC)."]}